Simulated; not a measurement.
{"formula": "Y3CoAlS7", "space_group": "P6_3", "property": "magnetic ground state among collinear orders", "method": {"name": "r²SCAN", "program": "dft", "known_error": "On insulators without a U in our tests, it told rightly whether a magnet has a net moment or is an antiferromagnet in 124 of 135, missed measured ordered moments by 0.4 μB on average, and gave an order to 9 of 22 that really have none. Its competing phases and elements may have used one too. Put on one zero, their energies agreed within 0.13 meV per atom in nine of ten, but about one magnetic run in fifty ended in another state."}, "notes": ["The moments are spins alone, and a site's is that within a sphere whose radius is about 0.4 of its atom's shortest bond.", "A label such as S3 counts that element's sites, in the structure's order."], "caution": "Some of these results are doubtful; see the notes after them.", "structure": {"cell": {"a": 9.6, "c": 6.146}, "sites": [["Y", "6c", 0.1543, 0.3777, 0], ["Co", "2a", 0, 0, 0.3281], ["Al", "2b", "1/3", "2/3", 0.426], ["S", "2b", "1/3", "2/3", 0.7887], ["S", "6c", 0.0912, 0.5698, 0.2713], ["S", "6c", 0.1019, 0.2351, 0.5929]], "relaxed_in": "r²SCAN", "starting_structure": "a calculated one from the Materials Project"}, "values": {"magnetic_order": "antiferromagnetic", "kind_of_order_is_decided_in_this_method": false, "net_moment_μB_per_formula_unit": 0.0, "site_moments_μB": {"Co": [2.43, -2.43], "S3": [0.11, -0.11]}, "list_of_orders_from_another_structure_or_filling": [{"order": "the ground state's order (spins opposed in none of the Co–Co pairs at 3.07 Å and 2/3 at 9.60 Å)", "energy_meV_per_magnetic_atom": -19.9}, {"order": "spins opposed in half of the Co–Co pairs at 3.07 Å and none at 9.60 Å", "energy_meV_per_magnetic_atom": -1.5}, {"order": "spins opposed in all of the Co–Co pairs at 3.07 Å and none at 9.60 Å", "energy_meV_per_magnetic_atom": -0.1}, {"order": "parallel spins", "energy_meV_per_magnetic_atom": 0}]}, "ground_state": {"method": "r²SCAN", "program": "dft", "energy_above_hull_meV_per_atom": 29}, "notes_on_the_results": {"notes": ["By their coarse meshes of k-points, the list's energies can be several meV off.", "The runs in the list of orders had another structure, spin state or filling of the orbitals than the ground state, so their energies don't measure the coupling of its spins.", "The magnetic order is undecided, since the orders that were compared may have ended in different structures or states. The values are for the one that ends lowest. Spins are parallel out to 9.22 Å, and opposed in 2/3 of the Co–Co pairs at 9.60 Å and in 2/3 at 10.08 Å. The spins form alternating (100) layers, 8.3 Å apart.", "This is the lowest state found from 16 collinear starts. The list's distances and energies, per Co, are from rougher runs with fewer k-points, on one structure close to the final one. With the two compared states relaxed and with the full k-points, this state lies 1.2 meV per Co below parallel spins.", "Parallel spins gain 148 meV per Co over the state to which they first led, and 17.8 over their best final run, when they are relaxed from this order's own structure. The comparison of the orders is with that state.", "In its magnetic order, a distortion shifts atoms by up to 0.02 Å, which is averaged out in the structure that is given.", "Without a U, the gap in r²SCAN of a compound with moments on an open d shell can be several times too narrow."]}}